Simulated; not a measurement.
{"formula": "NiPdNpO6", "space_group": "P-31c", "property": "effective masses", "method": {"name": "r²SCAN+U without spin–orbit coupling or phonons, as the bare bands' conductivity masses, averaged over each edge's carriers at 300 K", "program": "The DFT code and BoltzTraP2 26.3.1"}, "notes": ["A carrier's mass is the harmonic mean over directions.", "The distance to the next band is the least at one k-point, among the states within 0.1 eV of the edge.", "A density-of-states mass is that of one band with both spins which would hold as many carriers.", "The moments are held in their order, which a real crystal may have lost at 300 K. Another order, even of nearly the same energy, can halve or double a heavy mass.", "These masses can depend strongly on the U, and with the same U two codes differed by a quarter in one of our tests. Real carriers in such a crystal may hop as small polarons, which are left out.", "In reality an actinide's 5f bands are much changed by spin–orbit coupling and by correlation, which are left out, so the figures for any edge that is made of them are only a rough guide.", "The remaining notes are on the crystal's structure and ground state.", "A partly filled 5f shell has several states in r²SCAN, and a calculation can end in one that is up to 0.1 eV per atom above the lowest, with another gap and another ranking of the magnetic orders.", "The ground state's moments on neptunium are the spins alone, without the orbital moments that spin–orbit coupling brings. The real moments on neptunium, and their order, may be quite different, or they may vanish.", "r²SCAN puts the filled 5f levels of neptunium too high and the empty ones too low, so the real gap may be much wider than r²SCAN's, as it was by 1.5 to 2 eV in our tests of three dioxides.", "r²SCAN+U can choose the wrong magnetic order, or give one to a crystal that really has none."], "caution": "Some of these results are doubtful; see the notes after them.", "structure": {"cell": {"a": 5.176, "c": 8.959}, "sites": [["Ni", "2b", 0, 0, 0], ["Pd", "2c", "1/3", "2/3", 0.25], ["Np", "2d", "2/3", "1/3", 0.25], ["O", "12i", 0.0081, 0.3403, 0.1275]], "relaxed_in": "r²SCAN+U (U = 2.4 eV on Ni)", "starting_structure": "a calculated one from the Alexandria database"}, "values": {"electron_mass_mₑ": 4.2, "electron_masses_by_direction_mₑ": {"in the ab plane": 3.9, "along c": 5.0}, "electron_density_of_states_mass_mₑ": 6.6, "effective_density_of_conduction_states_at_300_K_per_cm3": 4.3e+20, "conduction_bottom_at": "Γ", "distance_to_the_next_conduction_band_of_its_spin_eV": 0.0, "distance_to_the_conduction_bottom_of_the_other_spin_eV": 0.06, "hole_mass_mₑ": 10, "hole_masses_by_direction_mₑ": {"in the ab plane": 14, "along c": 6.9}, "hole_density_of_states_mass_mₑ": 9.4, "effective_density_of_valence_states_at_300_K_per_cm3": 7.2e+20, "valence_top_at": "M", "distance_to_the_next_valence_band_of_its_spin_eV": 0.0, "distance_to_the_valence_top_of_the_other_spin_eV": 0.44}, "ground_state": {"method": "r²SCAN+U", "program": "dft", "energy_above_hull_meV_per_atom": 55, "magnetic_order": "ferromagnetic"}, "notes_on_the_results": {"notes": ["Two bands of one spin meet at the conduction bottom, to within 5 meV.", "HSE06 puts the valence top at Γ, so the holes' masses may differ from these.", "The gap of these bands, 1.38 eV, is well under HSE06's, 2.53, so their edges may be other states than the real ones, or have other shapes."], "on_the_method": {"known_error": "We have no test on magnets or on bands as narrow as its electrons' and holes', whose masses depend strongly on the functional and the U, and whose real carriers often hop as small polarons."}}, "run_times": {"this_property": ["r²SCAN+U single point with band energies, 5 runs (18 atoms, 245 k-points, spin-polarised): from 31 s (bands at 184 k-points) to 1.8 min (bands at 320 k-points) on 16 vCPUs, summing to 5.7 min.", "BoltzTraP2, band interpolation and Boltzmann transport (18 atoms, 16 bands, 436 irreducible k-points): 10 s on 4 vCPUs (Intel Xeon).", "Together these used 92 vCPU-minutes."]}}